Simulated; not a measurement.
{"material": "amorphous Si₅₄Al₂₆La₁₄B₆ oxynitride with 45% N", "nominal_atomic_percent": {"Al": 10.63, "B": 2.45, "La": 5.73, "N": 26.59, "O": 32.5, "Si": 22.09}, "how_its_cells_were_made": "The learned potential PET-MAD-S 1.6 cooled 6 melts of about 101 atoms (starting temperature 4000 to 4300 K) at 110 to 120 K/ps, with its pressure corrected to DFT's, to 45% of their starting temperature, and then to 300 K in a few ps. VASP, in r²SCAN+rVV10 without spin, then relaxed each glass's atoms and volume at 0 K. Springs kept the hot anions from pairing. So fast a quench leaves more disorder than a real glass has, and the composition may really crystallise or unmix.", "caution": "Some of these results are doubtful; see the notes after them.", "cells": 6, "density": {"method": "The volume that VASP's r²SCAN+rVV10 gave after the learned potential's quench.", "known_error": "It was 4% from the measured density (root mean square) in 45 oxide glasses and dense films.", "g_per_cm3": 3.47}, "thermal_conductivity": {"method": "Calculated by the harmonic theory of Allen and Feldman, in r²SCAN+rVV10 without spin, by our plane-wave PAW DFT code. That relaxed each cell's atoms again at its volume, to 0.003 eV/Å, and found its force constants by perturbation theory, at 500 eV and Γ. They were interpolated to 4×4×4 wavevectors, with the long-ranged forces of the Born charges. A mode's diffusivity sums its couplings to the others by the heat flux, and we gave that sum's delta function a Gaussian's standard deviation of 1.5 to 1.6 meV, which is four spacings of the lower half of the modes. The modes have Bose–Einstein statistics, and the structure is frozen at every temperature. Anharmonicity, the long free paths of sound waves, any electrons' heat and a film's interfaces are left out.", "known_error": "It usually reads low, and it failed its check on films. For about 55 bulk oxide glasses at room temperature, it gave a median 0.8 of the measured value, and 0.65 to 1.1 for eight in ten. About a quarter of those were measured as diffusivities, which we multiplied by our own heat capacities. For 19 oxide and nitride films the median was 0.8 too, but that range was 0.5 to 1.6, and it predicted the changes between one laboratory's films no better than assuming none. In–Zn and In–Ga–Zn oxides read 0.45 to 0.75, and no oxide of Hf or Zr could be checked. Other temperatures are nearly unchecked, and the cold values can be much lower still, as Si₃N₄'s was at 100 K.", "numerical_tests": "In tests on three to fourteen oxide cells each, other k-points, a higher cutoff or HSE06 moved the value at 300 K by under 2%. Twice the atoms moved Al₂O₃'s by 2%, and SiO₂'s by −1 ± 8%. VASP's force constants, with our own sum, agreed within 3% in two cells.", "at_300_k_w_per_m_k": 0.935, "its_standard_error_over_the_cells": 0.02, "by_cell_at_300_k_w_per_m_k": {"1": 0.93, "2": 0.997, "3": 0.912, "4": 0.912, "5": 0.886, "6": 0.973}, "thermal_diffusivity_at_300_k_mm2_per_s": 0.461, "by_temperature_w_per_m_k": {"100 K": 0.388, "150 K": 0.59, "200 K": 0.741, "250 K": 0.852, "300 K": 0.935, "400 K": 1.05, "500 K": 1.11, "600 K": 1.15}}, "minimum_thermal_conductivity": {"method": "Cahill and Pohl's formula, for comparison, with the speeds of sound from Voigt's averages of VASP's r²SCAN+rVV10 elastic constants. For those a learned potential proposed how the ions follow a strain.", "known_error": "For about 75 oxides and nitrides, the value at 300 K was a median 1.0 times the measured one, and 0.7 to 1.6 for eight in ten. Such cells' Young's moduli average about a fifth under the measured ones, so the speeds are probably a tenth low.", "longitudinal_and_transverse_speeds_km_per_s": [7.01, 3.85], "at_300_k_w_per_m_k": 1.2, "at_high_temperature_w_per_m_k": 1.5}, "thermodynamics": {"method": "Our harmonic sums over the same r²SCAN+rVV10 modes of our DFT code, at constant volume.", "known_error": "They weren't checked against measurements. They leave out anharmonicity, expansion, the glass transition and the configurational entropy.", "heat_capacity_j_per_g_k": {"100 K": 0.191, "150 K": 0.313, "200 K": 0.42, "250 K": 0.51, "300 K": 0.585, "400 K": 0.694, "500 K": 0.766, "600 K": 0.814}, "vibrational_entropy_at_300_k_j_per_k_and_mole_of_atoms": 13.7, "zero_point_energy_mev_per_atom": 98.8}, "vibrations": {"method": "Our sums over the same harmonic r²SCAN+rVV10 modes and Allen–Feldman diffusivities of our DFT code, with the cells pooled. A participation ratio is 1 where all atoms share a mode's energy equally.", "known_error": "They weren't checked against measurements. In four cells of various glasses, VASP's wavenumbers agreed within about 5 cm⁻¹ (root mean square). So small a cell describes the lowest band poorly, and overstates a localised mode's participation ratio.", "columns": ["per cent of the modes", "their mean diffusivity in mm²/s", "per cent of the conductivity at 300 K", "their mean participation ratio at Γ", "per cent of the infrared intensity at Γ, by the Born charges of every cell"], "by_wavenumber_per_cm": {"0 to 100": [4.9, 0.699, 11.9, 0.09, 0.6], "100 to 200": [11.0, 0.581, 21.6, 0.35, 2.0], "200 to 300": [12.8, 0.555, 22.3, 0.46, 2.7], "300 to 400": [13.2, 0.502, 18.6, 0.46, 4.9], "400 to 500": [11.1, 0.411, 11.2, 0.44, 7.7], "500 to 600": [8.6, 0.331, 5.9, 0.37, 6.8], "600 to 700": [8.0, 0.262, 3.5, 0.31, 9.1], "700 to 800": [7.3, 0.182, 1.8, 0.24, 12.2], "800 to 900": [7.2, 0.171, 1.3, 0.19, 17.3], "900 to 1000": [6.6, 0.204, 1.1, 0.17, 16.0], "1000 to 1100": [5.4, 0.193, 0.6, 0.12, 10.5], "1100 to 1200": [2.4, 0.143, 0.2, 0.07, 4.9], "1200 to 1300": [0.8, 0.056, 0.0, 0.03, 2.1], "1300 to 1400": [0.4, 0.081, 0.0, 0.03, 1.7], "1400 to 1500": [0.2, 0.03, 0.0, 0.02, 0.8], "1700 to 1800": [0.1, 0.028, 0.0, 0.02, 0.7]}}, "dielectric_response": {"method": "Perturbation theory in r²SCAN+rVV10 by our DFT code, on a shifted 2×2×2 mesh, with the ions' part from the harmonic modes at Γ. One soft mode can dominate that part in a cell, so these are medians over every cell.", "known_error": "These weren't themselves checked against measurements. In 356 oxide cells both constants were a median 2% above those of a method in VASP, whose static constant erred by about 25% against measured oxides. That one was 1.6 to 1.8 times too high for five of nine films with much La or Zr, and only 0.4 to 0.6 of the four highest measured constants, those of Nb₂O₅, SrTa₂O₆, LaLuO₃ and a bismuth borate.", "electronic_dielectric_constant": 3.44, "static_dielectric_constant": 9.76, "mean_born_charges_e": {"Al": 2.75, "B": 2.01, "La": 3.97, "N": -2.31, "O": -2.0, "Si": 3.17}}, "notes_on_the_results": {"caution": ["In these cells, as last relaxed in r²SCAN+rVV10 by our DFT code, boron has only two neighbours within 2 Å at 2 of 15 sites. The learned potential's fast quench often leaves such atoms, which a real glass needn't have. In r²SCAN+rVV10, cells with them typically have a harmonic mode at 1,800 to 2,100 cm⁻¹, which cells without them lack."]}, "run_times": ["r²SCAN+rVV10 relaxation, perturbation theory with a field and Allen–Feldman sums in our DFT code, 6 runs (98 to 103 atoms): 363 to 433 s each on 16 vCPUs (AMD EPYC)."]}